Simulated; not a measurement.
{"formula": "MoO3", "space_group": "P6/mmm", "property": "Raman spectrum", "method": {"name": "harmonic modes at Γ, from force constants, Born charges and Raman tensors by perturbation theory in r²SCAN, with Placzek's formula for a powder's areas at 532 nm and 300 K, off resonance", "program": "The DFT code, with our own scripts for the modes, their symmetries and their areas", "known_error": "In our tests on 40 insulators, half of 110 measured Raman lines were met within 1.4%, and nine in ten within 7%; none of those crystals had an imaginary mode at Γ."}, "notes": ["Strongest means of largest area. Widths aren't calculated, and a narrow line may stand taller.", "Only a few kinds of bond are examined in naming a mode's motion, so it may also stretch others."], "caution": "Some of these results are doubtful; see the notes after them.", "structure": {"cell": {"a": 7.375, "c": 3.79}, "sites": [["Mo", "3f", 0.5, 0, 0], ["O", "3g", 0.5, 0, 0.5], ["O", "6l", 0.2149, 0.4298, 0]], "relaxed_in": "r²SCAN", "starting_structure": "a calculated one from the Alexandria database"}, "values": {"lines_allowed_by_symmetry": 4, "strongest_line_cm-1": null, "strongest_line_percent_of_area": null, "strongest_line_efficiency_1e-9_per_cm_per_sr": null, "total_efficiency_1e-9_per_cm_per_sr": null, "lines": [{"frequency_cm-1": 323, "symmetry": "E1g", "area_percent_of_strongest": null, "kinetic_energy_and_motion": "O 100%"}, {"frequency_cm-1": 328, "symmetry": "E2g", "area_percent_of_strongest": null, "kinetic_energy_and_motion": "O 100%"}, {"frequency_cm-1": 480, "symmetry": "A1g", "area_percent_of_strongest": null, "kinetic_energy_and_motion": "O 100%"}, {"frequency_cm-1": 927, "symmetry": "E2g", "area_percent_of_strongest": null, "kinetic_energy_and_motion": "O 100%; stretches Mo–O"}], "optical_modes_by_where_symmetry_allows_them": {"Raman": "A1g + E1g + 2E2g", "infrared": "2A2u + 5E1u", "neither Raman nor infrared": "A2g + B1g + 3B1u + 3B2u + 3E2u"}, "mean_electronic_permittivity": 9.63}, "measured": ["Measured on MoO3 (Pnma): electronic permittivity 5.7.", "Measured on MoO3 (Pnma): electronic permittivity 5.31."], "ground_state": {"method": "r²SCAN", "program": "dft", "energy_above_hull_meV_per_atom": 111, "magnetic_order": "none"}, "notes_on_the_results": {"notes": ["In r²SCAN the crystal has almost no gap, so any laser would be in resonance. So the lines' areas are unsettled, and nothing that rests on them counts as a value.", "By the unsettled areas, the line of largest area, at 480 cm⁻¹ and of symmetry A1g, has an efficiency of 1968 × 10⁻⁹ per cm and steradian, and 70% of the area of all the lines. Together, they have 2797 × 10⁻⁹ per cm and steradian.", "In the vibration at 480 cm⁻¹, with the largest move of an atom taken as 0.1 Å, the first-order changes of length include 0.00 to +0.02 Å for Mo–O (1.90 Å long).", "For the three strongest lines by the unsettled areas, the sites with at least 15% of the kinetic energy are: O2 (100%) in the A1g line at 480 cm⁻¹; O2 (100%) in the E2g line at 328 cm⁻¹; O2 (100%) in the E2g line at 927 cm⁻¹. An element's sites are numbered in the structure's order.", "With a least direct gap of only 1.00 eV in r²SCAN, the Raman strengths are rough, and in our test a gap of 1.2 eV gave ZnO the wrong strongest line. They grow fast as a gap narrows, so any error in the gap shows in them, and a laser of 2.33 eV that is near the real gap, or above it, gives other strengths, by resonance.", "An imaginary frequency means that in r²SCAN the crystal would distort along that vibration. Moving the atoms along the vibration at 472i cm⁻¹ would lower the space group to P6mm.", "An imaginary mode, A2u at 472i cm⁻¹, isn't Raman-active, and so isn't among the lines.", "Its harmonic spectrum, by frozen waves, has a mode of 463i cm⁻¹ at Γ, so the crystal may distort at 0 K, and all of this is for the undistorted structure.", "The remaining notes are on the crystal's structure and ground state.", "The crystal lies 111 meV per atom above another structure of this formula, one from the Materials Project in space group P2_1/c.", "Another structure of this formula, a measured one (COD 9014987) in space group Pnma, lies 83 meV per atom below the crystal.", "In r²SCAN, a gap as narrow as this crystal's is often half the real one, or less."]}, "run_times": {"this_property": ["r²SCAN DFPT Γ-point phonons, permittivity and Born charges with their ground state (12 atoms, 200 k-points, 1,024-point k-mesh for the density and further k-points of its own for the field's response): 74 s on 16 vCPUs (AMD EPYC).", "r²SCAN DFPT Raman tensors and χ⁽²⁾ with their ground state (12 atoms, 54 k-points, 1,800-point k-mesh for the density and further k-points of its own for the field's response): 2.9 min on 16 vCPUs (AMD EPYC).", "Together these used 66 vCPU-minutes."]}}